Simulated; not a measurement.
{"series": "La on Cd's site in different crystals", "what_changes": "the host, in order of its band gap", "about": "These values are gathered from the members' own records, and the series may have further members that aren't given here. A pair of members is compared in the methods that have both. The methods disagree on it if two put it in opposite orders, each by more than any stated margin, and it's otherwise too close to tell if one is within that margin. Signs are counted likewise. A percentage is null where the mean size is within the margin. Agreement between methods doesn't show that they're right.", "quantities": [{"quantity": "the donor level, at which it stops being positive, in eV below the conduction-band bottom", "methods_and_checks": ["Each member is one guest atom in a supercell at one k-point, corrected for the cell's size, and usually by a larger cell in r²SCAN, which in narrow gaps has four. With VASP its structures were searched for in PBEsol and relaxed in r²SCAN, with rVV10 where that is named. The hybrids HSE06 and DD-RSH-CAM, in our DFT code, start mainly from those and from each other's, and r²SCAN's levels are set against HSE06's band edges, so the three aren't independent. Spin–orbit coupling is left out. Where an element has several sites, members may be on different ones. A value that isn't settled is left out, and the members' own records have further doubts. On 104 measured levels r²SCAN was 14% of the gap off on average, which passed our mark. It missed on 3d metals on a site and in Ge. On 105 measured levels HSE06 was 13% of the gap off on average, which passed our mark. It missed on 3d metals on a site, on interstitials and in Ge. On 98 measured levels DD-RSH-CAM was 16% of the gap off on average, which passed our mark. It missed on 3d metals on a site, on interstitials, in Ge, on single acceptors, on interstitial hydrogen and on 3d metals. The tests of the method as it's run here weren't blind: the calculation, and our rules for which values count, were refined after results on those cases had been seen, though nothing was fitted to them. In earlier blind tests against measurement, all three passed our mark on hydrogen and missed it on single donors, and r²SCAN passed it on 3d metals and missed it on single acceptors. A level in the gap is never negative, so the tally of signs says nothing here."], "members": [{"member": "CdSe (P6_3mc)", "note": "A hydrogen-like model gives it in each method.", "r²SCAN+rVV10": 0.02, "HSE06": 0.02, "DD-RSH-CAM": 0.02}, {"member": "CdTe (F-43m)", "note": "A hydrogen-like model gives it in each method.", "r²SCAN+rVV10": 0.01, "HSE06": 0.01, "DD-RSH-CAM": 0.01}, {"member": "CdS (F-43m)", "note": "A hydrogen-like model gives it in each method.", "r²SCAN": 0.03, "HSE06": 0.03, "DD-RSH-CAM": 0.03}, {"member": "CdS (P6_3mc)", "note": "A hydrogen-like model gives it in each method.", "r²SCAN+rVV10": 0.03, "HSE06": 0.03, "DD-RSH-CAM": 0.03}], "agreement": {"margin": 0.05, "all methods": {"on_each_member's_sign": {"agree": 0, "disagree": 0, "too_close_to_tell": 4}, "on_each_pair's_order": {"agree": 0, "disagree": 0, "too_close_to_tell": 6}}, "DD-RSH-CAM against HSE06": {"on_each_member's_sign": {"agree": 0, "disagree": 0, "too_close_to_tell": 4}, "on_each_pair's_order": {"agree": 0, "disagree": 0, "too_close_to_tell": 6}, "mean_difference": 0.0, "mean_absolute_difference_as_percent_of_the_mean_size": null, "mean_absolute_difference_in_changes_between_members_as_percent_of_their_mean_size": null}, "r²SCAN+rVV10 against HSE06": {"on_each_member's_sign": {"agree": 0, "disagree": 0, "too_close_to_tell": 3}, "on_each_pair's_order": {"agree": 0, "disagree": 0, "too_close_to_tell": 3}, "mean_difference": 0.0, "mean_absolute_difference_as_percent_of_the_mean_size": null, "mean_absolute_difference_in_changes_between_members_as_percent_of_their_mean_size": null}}}, {"quantity": "formation energy from the elements at 0 K, with the Fermi level in mid-gap, in eV", "methods_and_checks": ["The guest comes from its element at 0 K, and any atom that it replaces returns to its own, so no compound limits their chemical potentials. The Fermi level is in the middle of HSE06's gap, and each method has its own lowest charge there. The elements have r²SCAN's structures and magnetic orders in each method, but for weak moments and moves worth under 0.05 eV, and any change that r²SCAN found in a larger supercell is added in each. Unless it's noted otherwise, the r²SCAN and rev-vdW-DF2 values are VASP's, shifted by our DFT code's difference from it on single points in r²SCAN. The HSE06 value comes from the same code and supercells as its levels, with no dispersion forces. The rev-vdW-DF2 value comes from single points in VASP on r²SCAN's structures and spins, at each charge within 0.5 eV of the lowest in r²SCAN. HSE06's and rev-vdW-DF2's formation energies haven't been checked against measurements."], "members": [{"member": "CdSe (P6_3mc)", "note": "HSE06's value rests on elemental La, and a hybrid is poorly suited to a metal with partly filled d bands.", "r²SCAN+rVV10": -3.06, "HSE06": -2.96, "rev-vdW-DF2": -2.7}, {"member": "CdTe (F-43m)", "note": "HSE06's value rests on elemental La, and a hybrid is poorly suited to a metal with partly filled d bands.", "r²SCAN+rVV10": -1.94, "HSE06": -1.84, "rev-vdW-DF2": -1.55}, {"member": "CdS (F-43m)", "note": "HSE06's value rests on elemental La, and a hybrid is poorly suited to a metal with partly filled d bands.", "r²SCAN": -3.37, "HSE06": -3.38, "rev-vdW-DF2": -3.07}, {"member": "CdS (P6_3mc)", "note": "HSE06's value rests on elemental La, and a hybrid is poorly suited to a metal with partly filled d bands.", "r²SCAN+rVV10": -3.37, "HSE06": -3.28, "rev-vdW-DF2": -3.05}, {"member": "Mg3CdTe4 (P-43m)", "note": "HSE06's value rests on elemental La, and a hybrid is poorly suited to a metal with partly filled d bands.", "r²SCAN+rVV10": -1.72, "HSE06": -1.65, "rev-vdW-DF2": -1.33}], "agreement": {"margin": 0.1, "all methods": {"on_each_member's_sign": {"agree": 5, "disagree": 0}, "on_each_pair's_order": {"agree": 9, "disagree": 0, "too_close_to_tell": 1}}, "rev-vdW-DF2 against HSE06": {"on_each_member's_sign": {"agree": 5, "disagree": 0}, "on_each_pair's_order": {"agree": 9, "disagree": 0, "too_close_to_tell": 1}, "mean_difference": 0.282, "mean_absolute_difference_as_percent_of_the_mean_size": 10.8, "mean_absolute_difference_in_changes_between_members_as_percent_of_their_mean_size": 4.7}, "r²SCAN+rVV10 against HSE06": {"on_each_member's_sign": {"agree": 4, "disagree": 0}, "on_each_pair's_order": {"agree": 6, "disagree": 0}, "mean_difference": -0.09, "mean_absolute_difference_as_percent_of_the_mean_size": 3.7, "mean_absolute_difference_in_changes_between_members_as_percent_of_their_mean_size": 1.7}}}]}